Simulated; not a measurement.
{"formula": "BaRh4B4", "space_group": "P4_2/n", "property": "relaxed structure and formation energy", "method": {"name": "r²SCAN", "program": "dft", "known_error": "On alloys and other crystals with few anions or none in our tests, it missed measured formation enthalpies by 0.05 eV per atom and volumes by 1.5% on average. Its competing phases and elements may have used any of our builds. Put on one zero, their energies agreed within 0.13 meV per atom in nine of ten, but about one magnetic run in fifty ended in another state."}, "notes": ["A learned potential took the relaxation's first steps, and DFT finished it. No distortion of lower symmetry was looked for, except any that an order of spins or orbitals brings, so the crystal may be unstable against one.", "The hull is built from a list of measured and predicted phases of these elements, in the same method. Most of those were relaxed by a learned potential and then loosely by DFT, which in a few left the potential's cell as it was.", "In our tests the cohesive energies of 22 transition metals missed by 0.4 eV per atom on average, and a compound carries its elements' errors in proportion.", "The states at the Fermi level are averaged over about 0.1 eV.", "The formation energy is relative to bcc Ba, fcc Rh and α-rhombohedral B.", "Our list of phases has no other structure of this formula, so none was compared."], "values": {"formation_energy_eV_per_atom": -0.461, "energy_above_hull_meV_per_atom": 55, "cohesive_energy_eV_per_atom": 5.86, "band_gap_eV": 0.0, "states_at_fermi_level_per_eV_per_atom": 0.52, "unenhanced_sommerfeld_coefficient_mJ_per_K2_per_mol_of_atoms": 1.22, "density_g_per_cm3": 8.28, "volume_Å3_per_atom": 13.19, "magnetic_order": "none", "dimensions_of_bonding": 3, "is_polar": false, "nearest_neighbours_Å": {"B–B": 1.89, "Rh–B": 2.13, "Ba–B": 3.01}, "neighbours": {"Ba": "12 B (4 at 3.01, 4 at 3.12 and 4 at 3.50 Å) and 12 Rh (4 at 3.24, 4 at 3.25 and 4 at 3.71 Å)", "Rh": "4 B (2 at 2.13, 1 at 2.16 and 1 at 2.17 Å), 6 Rh (4 at 2.85, 1 at 2.88 and 1 at 2.91 Å) and 3 Ba (1 at 3.24, 1 at 3.25 and 1 at 3.71 Å) [1 more B at 2.83 Å]", "B": "1 B at 1.89 Å, 4 Rh (2 at 2.13, 1 at 2.16 and 1 at 2.17 Å) and 3 Ba (1 at 3.01, 1 at 3.12 and 1 at 3.50 Å)"}, "shortest_distances_of_other_pairs_Å": {"Ba–Ba": 3.96}, "lowest_mixture_of_other_formulas": [{"formula": "BaRh2B2", "space_group": "I4/mmm", "share_of_atoms": 0.556, "formation_energy_eV_per_atom": -0.58, "structure_is_from": "the Materials Project"}, {"formula": "RhB", "space_group": "P6_3/mmc", "share_of_atoms": 0.444, "formation_energy_eV_per_atom": -0.435, "structure_is_from": "the Materials Project"}], "energy_above_that_mixture_meV_per_atom": 55}, "structure": {"origin_choice": 2, "cell": {"a": 7.745, "c": 3.959}, "sites": [["Ba", "2a", 0.25, 0.25, 0.25], ["Rh", "8g", 0.099, 0.6386, 0.1465], ["B", "8g", 0.0387, 0.9119, 0.1465]], "relaxed_in": "r²SCAN", "before_relaxation": {"source": "a calculated one from the Alexandria database", "space_group": "P4_2/n", "origin_choice": 2, "cell": {"a": 7.793, "c": 3.99}, "sites": [["Ba", "2a", 0.25, 0.25, 0.25], ["Rh", "8g", 0.099, 0.6384, 0.1455], ["B", "8g", 0.0392, 0.9127, 0.1451]]}}, "notes_on_the_results": {"notes": ["No lower state came from starting with parallel or opposed spins."]}, "run_times": {"relaxation_and_ground_state": ["The learned potential PET-MAD, first guess at the structure, which DFT may not use (18 atoms): 13 s on 4 vCPUs (AMD EPYC).", "r²SCAN single point, 3 runs (18 atoms): from 8 s (160 k-points, light settings) to 10 s (32 k-points, spin-polarised) on 4 vCPUs (AMD EPYC), summing to 27 s.", "r²SCAN single point, 10 runs: from 8 s to 20 s (both of those: 18 atoms, 160 k-points, spin-polarised, light settings) on 16 vCPUs, summing to 2.0 min.", "r²SCAN relaxation (18 atoms, 160 k-points, 7 steps): 8 s on 16 vCPUs (AMD EPYC).", "r²SCAN single point with band energies (18 atoms, 180 k-points, bands at 152 k-points): 30 s on 16 vCPUs (Intel Xeon).", "Together these used 46 vCPU-minutes."]}}